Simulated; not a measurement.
{"formula": "NiPt2", "space_group": "Cmcm", "property": "optical response and colour of a metal", "method": {"name": "r²SCAN", "program": "dft", "known_error": "In our tests on 21 metals, its reflectance near 633 nm missed the measured one by 4 percentage points in the median, but by 19 to 28 in copper, TiN and AuAl₂, and in an earlier test by 38 in VN."}, "notes": ["The spectrum is that of independent particles, without local fields or spin–orbit coupling. The free electrons' damping isn't calculated, but taken as 0.1 eV. The transitions between bands are smeared by 0.1 eV, and their lifetimes, which would smooth peaks and dips, are left out.", "A reflectance is a flat surface's at normal incidence, and the colour is that of its mirror reflection in daylight. They and ε are means over polarisations. The film is free-standing and has that mean ε, and the sunlight is AM1.5G. The sphere is far smaller than the wavelength, and a value for a range is a mean over photon energy.", "These are the figures of the magnetic order that is given, and can change much with that order. The plasma energy and colour can be far off if the moments are false.", "The lowest plasmon is taken as the first energy at which ε₁ rises through zero with an ε₂ under 2, or under 5 if that zero is sharp.", "The remaining notes are on the crystal's structure and ground state.", "r²SCAN can give a metal moments that are too large, or that the real one lacks, and can choose the wrong order."], "caution": "The crystal's structure or ground state is in some doubt; see the notes after the results.", "structure": {"cell": {"a": 3.718, "b": 11.616, "c": 3.877}, "sites": [["Ni", "4c", 0, 0.0816, 0.25], ["Pt", "4c", 0, 0.4218, 0.25], ["Pt", "4c", 0, 0.7432, 0.25]], "relaxed_in": "r²SCAN", "starting_structure": "a calculated one from the Alexandria database"}, "values": {"unscreened_plasma_energy_of_free_electrons_eV": 5.26, "least_unscreened_plasma_energy_over_polarisations_eV": 4.47, "polarisation_of_plasmon_and_onset": "along a", "lowest_plasmon_eV": null, "interband_onset_eV": null, "reflectance_percent": {"450 nm": 66, "550 nm": 72, "633 nm": 74, "650 nm": 74}, "permittivity_at_633_nm": {"ε1": -20, "ε2": 27}, "interband_ε2": {"0.5 eV": 148, "0.75 eV": 92, "1 eV": 67, "1.25 eV": 52, "1.5 eV": 41, "2 eV": 25, "3 eV": 13, "5 eV": 5.2}, "plasmonic_quality_−ε1/ε2_at_633_nm": 0.75, "colour_CIELAB": {"L*": 88, "a*": 0, "b*": 4, "C*": 4}, "sunlight_absorbed_by_an_opaque_piece_percent": 25, "daylight_through_a_10_nm_film_percent": 17, "width_of_hyperbolic_range_eV": 0.0, "absorption_of_a_small_sphere_in_water_um2_per_um3": {"400 to 700 nm": 12, "700 to 1350 nm": 2.5}, "mean_interband_ε2_from_800_to_2500_nm": 74}, "ground_state": {"method": "r²SCAN", "program": "dft", "energy_above_hull_meV_per_atom": 28, "magnetic_order": "ferromagnetic"}, "notes_on_the_results": {"notes": ["The free electrons' plasma energy is 5.26 eV (5.7 along a, 4.5 along b and 5.5 along c). The plasmon is given for light polarised along a, where the crystal conducts best. That polarisation's ε₁ first rises through zero at 6.44 eV, but with an ε₂ of 3.9 that is too damped to count as a plasmon. With such a loss a zero counts only if its width is under a fifth of its energy, and this one's width is 4.57 eV. That polarisation has no plasmon up to 24 eV.", "For light polarised along a, the ε₂ of the transitions between bands is already over 1 at 0.3 eV, the lowest energy that is looked at, so no onset is given.", "At 633 nm, depending on the polarisation, it reflects 72% along a, 75% along b and 75% along c, a contrast of 3 points.", "The absorption of a small sphere of it in water has no strong, clear peak between 0.5 and 5 eV, but rises to 102 μm² per μm³ by 5 eV. The sphere's plasmon needs ε₁ near −3.5 and a small ε₂.", "From 6.44 eV to 6.52 eV, ε₁ is negative for one polarisation and positive for another. But to count as hyperbolic it has to be larger in size than ε₂ in both, and no such range is 0.05 eV wide. Within that stretch it comes nearest at 6.50 eV, where ε is 0.10 + 3.9i along a, −0.07 + 3.2i along b and −0.01 + 3.5i along c.", "The remaining notes are on the crystal's structure and ground state.", "The crystal lies 28 meV per atom above another structure of this formula, one from Alexandria in space group I4/mmm."]}, "run_times": {"this_property": ["r²SCAN single point with independent-particle optics (6 atoms, 972 k-points, 57 empty bands, spin-polarised): 42 min on 4 vCPUs (AMD EPYC)."]}}